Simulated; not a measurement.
{"material": "amorphous Sn₅₇Zn₂₅In₁₈ oxide", "family": "amorphous oxide semiconductors", "design": {"base": "Sn", "second": "In", "second_percent": 18, "third": "Zn", "third_percent": 25, "fourth": null, "fourth_percent": 0}, "nominal_atomic_percent": {"In": 6.77, "O": 62.41, "Sn": 21.43, "Zn": 9.4}, "method": "One cell of this glass, which learned potentials quenched from the melt and DFT then relaxed. One cell's values scatter about the glass's. Springs kept the hot anions from pairing. So fast a quench leaves more disorder than a real glass has, and the composition may really crystallise or unmix. VASP then calculated the cells in r²SCAN+rVV10 at one k-point, without spin. A cell counts as relaxed if no force is over 0.15 eV/Å. A learned potential proposes how the ions follow a strain or a field, and directions in which it slides are pinned. That can leave one cell's modulus a fifth too high. The moduli are Voigt's averages, an upper bound. Neighbours are counted within 1.32 times the cation's usual distance to its three nearest anions, and their means are over the cations. The mean bond length averages each kind of bond's median. The formation energy is from the elements' crystals and molecules, whose runs had their own cutoff and k-meshes, with no correction. The electrons' responses are plain r²SCAN's. The spectrum is of independent electrons on a finer mesh, with the empty bands raised by HSE06's shift. Tauc's line is fitted where α is 30,000 to 200,000 per cm, and no gap is given where it ends well below the cells' lowest transitions. The index is at 633 nm, from ε∞ in a finite field, with that spectrum's dispersion.", "check_against_measurements": {"summary": "Against measurements on dense films and bulk glasses of oxides and oxynitrides, this method's mean error, and its root-mean-square error in a change, were: density 1% low and 5% (45 cases); Young's modulus 18% low and 21% (29 cases); index 1% high and 3% (34 cases); dielectric constant κ 3% low and 37% (76 cases); Tauc gap 13% low and 23% (31 cases, and 1 with no value). Over amorphous materials of all sorts, they were 1% high and 2% for 50 bond lengths, and 1% high and 13% for 53 coordination numbers. No formation energy or thermal conductivity was compared.", "properties": {"density": {"bar": "met", "least_change_taken_as_resolved": "12%"}, "Young's modulus": {"bar": "missed, with an error in a change of 21% (23% among films), against a bar of 11% and 64% for predicting no change", "least_change_taken_as_resolved": "26%"}, "refractive index": {"bar": "missed, with an error in a change of 4.1% among films, against a bar of 3.5% and 19% for predicting no change", "least_change_taken_as_resolved": "7%"}, "dielectric constant κ": {"bar": "missed, with an error in a change of 37% (45% among films), against a bar of 15% and 90% for predicting no change", "least_change_taken_as_resolved": "57%"}, "mean bond length": {"bar": "missed, with an error in a change of 2.7% among films, against a bar of 2% and 22% for predicting no change", "least_change_taken_as_resolved": "4%"}, "mean coordination number": {"bar": "missed, with an error in a change of 13% (15% among films), against a bar of 10% and 69% for predicting no change", "least_change_taken_as_resolved": "17%"}}}, "atoms_in_the_cell": {"In": 8, "O": 63, "Sn": 21, "Zn": 9}, "density_g_per_cm3": 6.569, "youngs_modulus_gpa": 114.692, "mean_coordination": 5.553, "mean_bond_length_angstrom": 2.078, "formation_energy_ev_per_atom": -1.731, "bulk_modulus_gpa": 105.903, "shear_modulus_gpa": 43.461, "failures": [], "structure_from_the_learned_potential": {"cubic_cell_side_angstrom": 10.839, "positions_angstrom": {"In": [[3.674, 10.765, 1.741], [8.305, 2.885, 4.55], [4.764, 5.571, 2.72], [10.63, 0.994, 1.101], [0.28, 7.827, 4.874], [10.822, 9.834, 7.593], [7.313, 7.571, 3.014], [8.209, 4.386, 7.658]], "O": [[6.471, 6.61, 4.9], [8.772, 6.174, 2.414], [1.847, 3.524, 2.547], [2.676, 5.583, 8.74], [0.143, 9.905, 0.273], [7.032, 0.363, 9.176], [6.865, 3.277, 0.335], [4.338, 1.629, 2.884], [3.331, 8.506, 8.983], [6.894, 1.055, 3.546], [1.051, 3.013, 8.246], [1.593, 0.424, 2.167], [0.854, 2.269, 10.701], [0.706, 8.141, 9.072], [3.625, 1.743, 7.748], [6.149, 3.506, 8.678], [7.03, 3.529, 6.132], [9.528, 6.587, 5.4], [0.876, 6.256, 3.484], [4.667, 9.817, 3.496], [0.571, 0.416, 6.002], [4.29, 4.392, 7.042], [4.656, 2.327, 5.238], [8.599, 0.913, 0.54], [4.036, 10.098, 6.101], [9.964, 1.062, 3.166], [7.576, 6.346, 7.681], [3.343, 6.106, 1.099], [7.441, 9.008, 4.554], [8.136, 6.127, 10.407], [10.326, 5.56, 8.82], [6.043, 8.71, 10.613], [8.135, 9.367, 1.946], [6.279, 6.391, 1.664], [8.638, 0.849, 5.517], [8.682, 8.624, 9.724], [9.015, 9.083, 6.759], [1.343, 8.615, 6.519], [10.8, 7.202, 1.026], [1.584, 3.435, 5.434], [10.202, 9.368, 3.69], [9.577, 0.573, 8.11], [6.576, 8.761, 7.603], [3.838, 7.264, 3.454], [7.135, 3.7, 2.915], [3.44, 3.365, 10.051], [5.313, 6.408, 9.621], [3.886, 7.379, 6.449], [4.62, 3.816, 1.588], [1.838, 9.015, 3.923], [1.594, 10.82, 8.548], [2.971, 8.798, 0.949], [6.158, 0.689, 6.54], [5.76, 0.485, 0.986], [10.005, 4.038, 3.642], [3.081, 0.379, 10.594], [1.293, 5.936, 6.372], [9.065, 3.092, 8.982], [3.979, 4.682, 4.341], [2.616, 0.986, 4.596], [9.697, 3.616, 6.265], [9.542, 4.067, 0.821], [1.002, 4.957, 0.35]], "Sn": [[7.839, 10.716, 7.349], [10.606, 5.285, 2.082], [2.746, 4.172, 0.922], [7.808, 7.583, 6.086], [7.686, 4.903, 1.2], [0.094, 4.827, 5.206], [0.878, 0.118, 3.993], [3.592, 8.614, 4.807], [5.433, 2.585, 7.026], [1.92, 9.559, 10.187], [2.163, 7.222, 7.742], [3.029, 2.93, 4.074], [4.538, 4.734, 9.014], [7.296, 10.253, 0.17], [10.697, 3.858, 9.852], [5.175, 0.524, 4.636], [8.491, 10.589, 3.795], [10.009, 7.107, 10.022], [6.015, 2.293, 1.898], [7.013, 7.482, 9.319], [2.344, 1.756, 9.32]], "Zn": [[10.107, 8.875, 1.698], [2.268, 7.392, 2.254], [4.293, 7.606, 0.01], [7.769, 2.073, 9.934], [10.466, 1.958, 7.02], [4.884, 5.732, 5.7], [4.676, 9.061, 7.666], [2.545, 0.6, 6.546], [2.225, 4.228, 7.137]]}}, "structure_relaxed_by_dft": {"cubic_cell_side_angstrom": 10.818, "positions_angstrom": {"In": [[3.673, 10.738, 1.738], [8.287, 2.876, 4.536], [4.763, 5.558, 2.721], [10.606, 1.005, 1.095], [0.276, 7.816, 4.88], [10.799, 9.805, 7.59], [7.295, 7.566, 2.993], [8.188, 4.379, 7.644]], "O": [[6.453, 6.595, 4.877], [8.756, 6.159, 2.421], [1.831, 3.537, 2.54], [2.673, 5.566, 8.739], [0.144, 9.892, 0.256], [7.009, 0.36, 9.153], [6.837, 3.278, 0.328], [4.322, 1.626, 2.873], [3.33, 8.496, 8.968], [6.883, 1.058, 3.532], [1.047, 3.006, 8.226], [1.585, 0.424, 2.157], [0.867, 2.276, 10.688], [0.711, 8.116, 9.059], [3.622, 1.736, 7.729], [6.155, 3.492, 8.665], [7.015, 3.515, 6.113], [9.505, 6.564, 5.402], [0.87, 6.243, 3.492], [4.682, 9.788, 3.484], [0.553, 0.405, 5.991], [4.289, 4.378, 7.034], [4.65, 2.327, 5.223], [8.579, 0.924, 0.544], [4.033, 10.082, 6.085], [9.939, 1.069, 3.164], [7.546, 6.331, 7.66], [3.336, 6.096, 1.091], [7.411, 9.0, 4.553], [8.126, 6.123, 10.39], [10.298, 5.556, 8.797], [6.032, 8.692, 10.593], [8.118, 9.353, 1.94], [6.264, 6.385, 1.638], [8.618, 0.839, 5.516], [8.666, 8.624, 9.704], [9.012, 9.045, 6.74], [1.353, 8.603, 6.511], [10.783, 7.19, 1.037], [1.57, 3.426, 5.418], [10.174, 9.346, 3.689], [9.554, 0.562, 8.111], [6.574, 8.746, 7.582], [3.838, 7.255, 3.432], [7.11, 3.7, 2.911], [3.441, 3.348, 10.03], [5.306, 6.398, 9.592], [3.893, 7.368, 6.446], [4.601, 3.803, 1.584], [1.837, 9.001, 3.917], [1.597, 10.802, 8.526], [2.962, 8.782, 0.955], [6.155, 0.682, 6.526], [5.752, 0.478, 0.982], [9.986, 4.017, 3.634], [3.081, 0.385, 10.576], [1.29, 5.927, 6.371], [9.047, 3.079, 8.962], [3.949, 4.677, 4.335], [2.608, 0.981, 4.587], [9.673, 3.615, 6.258], [9.521, 4.048, 0.818], [0.994, 4.96, 0.339]], "Sn": [[7.829, 10.681, 7.334], [10.592, 5.257, 2.084], [2.735, 4.17, 0.91], [7.787, 7.561, 6.069], [7.672, 4.892, 1.198], [0.088, 4.821, 5.2], [0.875, 0.117, 3.983], [3.593, 8.593, 4.795], [5.427, 2.57, 7.013], [1.93, 9.54, 10.166], [2.172, 7.206, 7.734], [3.014, 2.924, 4.066], [4.536, 4.718, 9.004], [7.29, 10.234, 0.162], [10.675, 3.85, 9.821], [5.168, 0.521, 4.629], [8.467, 10.571, 3.787], [9.995, 7.102, 10.008], [5.998, 2.289, 1.889], [7.002, 7.467, 9.299], [2.341, 1.751, 9.298]], "Zn": [[10.102, 8.873, 1.701], [2.244, 7.387, 2.248], [4.31, 7.589, 0.044], [7.726, 2.077, 9.9], [10.429, 1.947, 6.998], [4.876, 5.715, 5.694], [4.672, 9.047, 7.651], [2.523, 0.589, 6.537], [2.227, 4.215, 7.121]]}}, "run_times": ["melt and quench on the learned potential PET-MAD-S 1.6 (with VASP's single points, to correct its pressure), 6 runs (96 to 101 atoms): 2,641 to 5,629 s each on 16 vCPUs (AMD EPYC).", "r²SCAN+rVV10 relaxation in VASP, 6 runs (96 to 101 atoms): 458 to 2,702 s each on 16 vCPUs (AMD EPYC).", "r²SCAN response to a field in VASP, 4 runs (96 to 101 atoms): 1,163 to 3,807 s each on 16 vCPUs (AMD EPYC).", "r²SCAN+rVV10 force constants in VASP, 4 runs (96 to 101 atoms): 1,861 to 2,364 s each on 16 vCPUs (AMD EPYC, Intel Xeon).", "r²SCAN+rVV10 elastic constants in VASP, 6 runs (96 to 101 atoms): 1,252 to 4,284 s each on 16 vCPUs (AMD EPYC, Intel Xeon).", "HSE06 levels in VASP, 4 runs (96 to 101 atoms): 234 to 392 s each on 16 vCPUs (Intel Xeon).", "r²SCAN optical spectrum in VASP, 4 runs (96 to 101 atoms): 977 to 2,040 s each on 16 vCPUs (AMD EPYC, Intel Xeon)."]}